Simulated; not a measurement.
{"material": "amorphous SiO₂/largely crystalline HfO₂ with an oxide layer of 75% Nb and 25% Sc", "family": "dipole layers between amorphous silica and largely crystalline hafnia", "design": {"dopant": "Sc", "codopant": "Nb", "share": 75}, "added_cations_1e14_per_cm2": {"Nb": 5.44, "Sc": 1.81}, "method": "Learned potentials made this structure. NEP89 quenched the two films, and PET-MAD relaxed them, and then, with every mass set to 25 u, melted the middle of the stack at 5000 K, held it at 3200 K for 4.5 ps, cooled it to 1400 K in 9 ps and then to 100 K, and relaxed it. r²SCAN at 500 eV (PAW, Γ point, dipole correction) then relaxed it for up to 12 steps, towards 0.12 eV/Å. Atoms tagged 0 stayed where the potentials put them, and those tagged 2 moved as one body. The undoped stacks' and crystalline oxides' values were calculated beforehand in the DFT code, with the same PAW files. A threshold shift is the vacuum step of a blank, which is the same stack with a layer of HfO₂, less this stack's.", "check_against_measurements": "This method missed its check: for six elements, differences between mean shifts were 0.32 V off, where 0.25 was allowed and predicting no change gives 0.44. That supports a large change's direction, and not its size. The other quantities are unchecked. No measured shift was compared for Nb. Measured with Sc alone, in other stacks: −0.05 V for a whole film of its oxide, with fixed charge taken out (Adachi et al., ECS Transactions 11(4), 157, 2007).", "limits": "There is no silicon channel, gate metal or fixed charge, and the layer was put at the interface by hand. The potentials have no explicit long-range electrostatics. PET-MAD's energies favour large dipoles more than r²SCAN's do, so it probably exaggerates differences between layers. The slab's free faces can set its gap. The melt's height is fixed by an assumed volume for each oxide, which the added thickness mostly repeats.", "note": "This is one small glass. Its step scatters from glass to glass by 0.6 to 1.2 V, depending on the layer, so only the mean of many is a prediction. A state's shares are as the DFT code divides it among the atoms, and another division would give other shares.", "zero_of_the_shifts": "The blank only adds HfO₂ to HfO₂, which should shift nothing, yet its vacuum step lies 0.26 ± 0.05 V from that of the stack with no layer, for an unknown cause. So the zero of these shifts is unsure by about that much, and those from the blank were mostly more negative than the measured ones. This layer's mean shift is negative from the blank and positive from the stack with no layer, so the calculation doesn't show which way it moves a threshold.", "threshold_shift_of_all_cells_V": {"mean": -0.205, "standard_error": 0.066, "cells": 126, "mean_from_the_stack_with_no_layer": 0.056}, "r2SCAN": {"vacuum_step_hafnia_less_silica_eV": -1.746, "slab_gap_eV": 3.501, "highest_filled_state_shares": {"O": 0.95, "Si": 0.0, "Hf": 0.02, "Nb": 0.03, "Sc": 0.0}, "lowest_empty_state_shares": {"O": 0.31, "Si": 0.0, "Hf": 0.04, "Nb": 0.64, "Sc": 0.01}, "threshold_shift_V": 0.575, "largest_force_left_eV_per_angstrom": 0.091, "dopants": {"Nb": {"effective_coordination_number": 4.66, "oxygen_bond_angstrom": 1.924, "share_of_its_oxygens_on_Si": 0.17, "share_of_its_oxygens_on_Hf": 0.62}, "Sc": {"effective_coordination_number": 5.2, "oxygen_bond_angstrom": 2.076, "share_of_its_oxygens_on_Si": 0.09, "share_of_its_oxygens_on_Hf": 0.64}}, "Si_O_Si_bridges": 45, "oxygens_on_one_Si": 6, "O_O_bonds": 0}, "structure_from_the_learned_potentials": {"cell_angstrom": [10.5, 10.5, 29.0], "elements": "O O O O O Si Si O O O O O O O Si O O Si O O O Si Si Si Si O O Si O O O Si O Si O O O O O O O Si O O O Si O Si O O Si Si O O Si O Si O O Si Si O O O Si O Si O O Si O Si Hf Hf Hf Hf Hf O O O O Hf O O Hf O Hf Hf Hf O O O O Hf O Hf O O O O O O O O O O O O O O O Hf Hf O Hf O Hf O O O Hf O Hf O O O O Hf O Hf O Hf Hf Hf O O O O O O O O O Hf O O O O Nb Sc O O O O O Sc O Nb Nb O O O O Nb O Nb O O O Nb", "tags": "11101111001111100001111010001011000001101101100001000001001011000110000121212121212221212211122211122221221121121221221211112211111121221221221111111111111111111111111111", "positions_angstrom": [[3.992, 3.282, 16.501], [2.831, 7.616, 10.179], [2.117, 4.473, 9.796], [6.349, 4.383, 5.506], [7.035, 8.879, 9.15], [3.671, 7.037, 11.453], [2.363, 4.35, 11.407], [5.179, 6.529, 11.173], [3.03, 7.819, 5.858], [0.044, 4.913, 8.236], [9.901, 0.407, 9.567], [7.555, 1.7, 14.131], [8.287, 9.926, 11.376], [7.255, 4.705, 11.085], [1.582, 0.089, 11.665], [4.617, 9.996, 6.027], [5.6, 1.878, 5.512], [1.66, 4.864, 8.293], [2.139, 3.711, 7.26], [6.394, 0.392, 17.008], [7.672, 7.312, 11.184], [7.737, 3.248, 10.493], [2.474, 8.863, 9.204], [7.954, 4.515, 5.77], [6.65, 6.162, 10.612], [3.749, 8.804, 8.207], [10.024, 2.492, 7.192], [2.183, 3.877, 5.639], [6.487, 2.807, 9.619], [4.959, 3.397, 7.585], [8.75, 9.738, 16.485], [0.26, 4.812, 13.503], [3.728, 3.622, 5.21], [8.817, 10.15, 5.906], [9.662, 0.844, 5.175], [1.021, 2.878, 5.044], [1.15, 9.013, 8.205], [5.378, 1.248, 12.012], [6.53, 6.348, 8.994], [2.187, 6.271, 7.697], [1.008, 4.043, 12.269], [4.017, 1.841, 11.428], [5.723, 0.973, 7.985], [9.558, 8.375, 9.641], [2.107, 10.1, 10.194], [6.803, 7.678, 8.057], [1.872, 5.429, 5.231], [10.202, 9.527, 8.689], [5.679, 7.827, 6.888], [2.78, 1.036, 12.121], [5.149, 3.364, 5.958], [10.038, 2.383, 5.564], [9.385, 9.998, 7.408], [8.171, 4.303, 7.386], [5.798, 0.552, 6.403], [4.058, 1.871, 9.772], [9.48, 3.697, 8.134], [8.848, 3.365, 5.024], [8.274, 1.985, 11.388], [4.233, 8.568, 6.693], [8.123, 8.636, 10.374], [9.092, 3.392, 9.631], [7.244, 10.468, 6.023], [8.555, 5.945, 5.254], [9.135, 7.288, 5.973], [3.599, 3.38, 11.753], [5.246, 2.291, 8.758], [8.223, 7.359, 7.332], [0.26, 7.228, 6.151], [1.817, 6.752, 6.186], [8.934, 8.699, 5.171], [9.275, 0.733, 11.042], [0.967, 1.378, 23.54], [5.105, 4.995, 19.948], [3.562, 3.129, 22.455], [10.31, 8.464, 19.836], [8.81, 6.628, 22.432], [1.208, 4.547, 17.984], [2.445, 4.877, 22.159], [6.896, 1.766, 19.14], [7.69, 4.879, 22.147], [0.022, 4.813, 19.914], [4.932, 3.133, 23.928], [7.375, 10.123, 23.965], [6.227, 1.377, 23.551], [9.078, 10.195, 20.222], [3.563, 6.63, 22.452], [8.019, 3.168, 18.174], [8.808, 10.128, 22.431], [2.119, 3.126, 23.976], [4.0, 1.42, 18.375], [3.842, 4.938, 18.371], [1.165, 6.692, 16.697], [6.227, 4.878, 23.548], [10.177, 3.128, 23.907], [0.971, 4.876, 23.542], [9.232, 4.997, 18.327], [9.205, 6.63, 16.336], [1.258, 3.175, 20.116], [4.972, 1.385, 21.97], [4.972, 8.379, 21.968], [7.376, 6.628, 23.963], [2.118, 6.629, 23.969], [6.307, 9.898, 19.748], [7.691, 8.378, 22.144], [10.219, 1.382, 21.95], [4.149, 3.12, 20.29], [9.181, 3.154, 20.204], [10.22, 8.382, 21.952], [4.24, 6.453, 16.227], [1.452, 1.442, 18.248], [6.228, 8.376, 23.547], [7.71, 6.484, 18.589], [7.375, 3.13, 23.965], [0.971, 8.379, 23.539], [3.778, 6.631, 20.308], [3.56, 10.132, 22.451], [4.931, 10.132, 23.923], [6.872, 4.437, 19.291], [2.116, 10.129, 23.972], [2.474, 10.231, 18.502], [9.09, 6.575, 20.335], [7.845, 10.341, 18.341], [3.786, 10.097, 20.217], [10.178, 6.63, 23.906], [4.931, 6.63, 23.928], [3.808, 10.194, 16.706], [4.99, 8.33, 19.676], [6.03, 4.571, 14.579], [2.488, 6.458, 18.21], [3.343, 8.267, 18.323], [7.785, 3.501, 14.701], [8.808, 3.129, 22.432], [0.026, 1.431, 19.793], [2.444, 1.381, 22.157], [10.219, 4.877, 21.954], [6.524, 2.982, 16.637], [2.446, 8.382, 22.158], [4.97, 4.883, 21.969], [1.126, 10.109, 20.087], [10.175, 10.134, 23.905], [7.691, 1.378, 22.153], [0.711, 9.044, 17.902], [5.24, 1.186, 19.95], [0.332, 8.744, 14.894], [9.032, 3.672, 16.288], [2.905, 8.27, 15.194], [9.185, 4.435, 13.557], [5.206, 4.818, 16.217], [2.694, 3.075, 18.595], [5.867, 8.181, 17.724], [5.678, 9.073, 14.814], [0.709, 6.408, 13.464], [9.191, 1.418, 18.212], [6.294, 6.791, 19.956], [6.188, 0.43, 13.593], [2.832, 5.769, 11.951], [10.47, 5.132, 16.571], [1.823, 7.953, 13.769], [6.656, 5.61, 17.087], [0.793, 4.421, 15.028], [3.526, 8.013, 12.716], [4.822, 1.274, 14.733], [4.67, 8.534, 16.188], [0.165, 0.886, 11.86], [10.016, 8.442, 16.485], [8.722, 8.291, 18.495], [1.295, 9.274, 12.548], [1.053, 6.689, 19.61], [5.0, 1.507, 16.503]]}, "structure_after_r2SCAN": {"cell_angstrom": [10.5, 10.5, 29.0], "elements": "O O O O O Si Si O O O O O O O Si O O Si O O O Si Si Si Si O O Si O O O Si O Si O O O O O O O Si O O O Si O Si O O Si Si O O Si O Si O O Si Si O O O Si O Si O O Si O Si Hf Hf Hf Hf Hf O O O O Hf O O Hf O Hf Hf Hf O O O O Hf O Hf O O O O O O O O O O O O O O O Hf Hf O Hf O Hf O O O Hf O Hf O O O O Hf O Hf O Hf Hf Hf O O O O O O O O O Hf O O O O Nb Sc O O O O O Sc O Nb Nb O O O O Nb O Nb O O O Nb", "tags": "11101111001111100001111010001011000001101101100001000001001011000110000121212121212221212211122211122221221121121221221211112211111121221221221111111111111111111111111111", "positions_angstrom": [[4.268, 3.872, 16.646], [2.896, 7.812, 10.288], [2.086, 4.496, 9.806], [6.349, 4.383, 5.506], [7.049, 8.877, 9.16], [3.728, 7.135, 11.511], [2.337, 4.467, 11.416], [5.222, 6.598, 11.203], [3.03, 7.819, 5.858], [0.044, 4.913, 8.236], [9.915, 0.414, 9.552], [7.745, 2.334, 14.178], [8.358, 9.923, 11.374], [7.255, 4.705, 11.088], [1.659, 0.196, 11.602], [4.617, 9.996, 6.027], [5.6, 1.878, 5.512], [1.66, 4.864, 8.293], [2.139, 3.711, 7.26], [6.748, 1.076, 17.099], [7.717, 7.306, 11.181], [7.763, 3.25, 10.502], [2.486, 8.945, 9.205], [7.954, 4.515, 5.77], [6.669, 6.178, 10.622], [3.749, 8.804, 8.207], [10.024, 2.492, 7.192], [2.183, 3.877, 5.639], [6.56, 2.807, 9.571], [4.959, 3.397, 7.585], [9.019, 10.323, 16.561], [0.417, 5.184, 13.573], [3.728, 3.622, 5.21], [8.817, 10.15, 5.906], [9.662, 0.844, 5.175], [1.021, 2.878, 5.044], [1.15, 9.013, 8.205], [5.465, 1.555, 12.066], [6.53, 6.354, 9.003], [2.187, 6.271, 7.697], [1.002, 4.28, 12.346], [4.062, 1.986, 11.451], [5.723, 0.973, 7.985], [9.578, 8.369, 9.637], [2.12, 10.256, 10.101], [6.803, 7.678, 8.057], [1.872, 5.429, 5.231], [10.202, 9.527, 8.689], [5.679, 7.827, 6.888], [2.891, 1.069, 12.106], [5.149, 3.364, 5.958], [10.038, 2.383, 5.564], [9.385, 9.998, 7.408], [8.171, 4.303, 7.386], [5.798, 0.552, 6.403], [4.11, 1.963, 9.804], [9.48, 3.697, 8.134], [8.848, 3.365, 5.024], [8.291, 1.972, 11.395], [4.233, 8.568, 6.693], [8.149, 8.636, 10.378], [9.121, 3.386, 9.642], [7.244, 10.468, 6.023], [8.555, 5.945, 5.254], [9.135, 7.288, 5.973], [3.535, 3.471, 11.792], [5.286, 2.31, 8.754], [8.223, 7.359, 7.332], [0.26, 7.228, 6.151], [1.817, 6.752, 6.186], [8.934, 8.699, 5.171], [9.319, 0.742, 11.029], [1.434, 1.975, 23.612], [5.52, 5.642, 20.012], [4.029, 3.725, 22.527], [10.706, 9.028, 19.881], [9.277, 7.225, 22.504], [1.612, 5.112, 17.947], [2.912, 5.474, 22.232], [7.285, 2.358, 19.276], [8.157, 5.476, 22.219], [0.484, 5.414, 19.99], [5.4, 3.729, 24.001], [7.842, 10.719, 24.037], [6.694, 1.973, 23.623], [9.49, 10.802, 20.295], [4.03, 7.227, 22.524], [8.386, 3.724, 18.282], [9.275, 10.725, 22.503], [2.586, 3.722, 24.048], [4.358, 1.993, 18.464], [4.218, 5.585, 18.45], [1.492, 7.171, 16.487], [6.694, 5.475, 23.621], [10.644, 3.724, 23.979], [1.438, 5.472, 23.614], [9.675, 5.476, 18.42], [9.478, 7.182, 16.622], [1.69, 3.795, 20.175], [5.439, 1.981, 22.042], [5.439, 8.975, 22.04], [7.843, 7.225, 24.035], [2.585, 7.225, 24.041], [6.674, 10.483, 19.802], [8.158, 8.974, 22.216], [10.686, 1.978, 22.022], [4.582, 3.73, 20.345], [9.61, 3.727, 20.297], [10.687, 8.979, 22.024], [4.407, 7.066, 16.338], [1.823, 2.033, 18.348], [6.696, 8.972, 23.619], [8.199, 7.0, 18.614], [7.842, 3.726, 24.037], [1.438, 8.976, 23.612], [4.248, 7.247, 20.44], [4.027, 10.728, 22.524], [5.398, 10.728, 23.996], [7.314, 5.064, 19.37], [2.584, 10.726, 24.045], [2.839, 10.816, 18.575], [9.539, 7.144, 20.393], [8.193, 10.932, 18.433], [4.172, 10.686, 20.288], [10.645, 7.226, 23.978], [5.398, 7.226, 24.0], [4.086, 10.844, 16.739], [5.352, 8.916, 19.694], [6.218, 5.208, 14.701], [2.836, 7.046, 18.001], [3.621, 8.844, 18.396], [7.95, 4.095, 14.827], [9.275, 3.726, 22.504], [0.403, 2.014, 19.862], [2.911, 1.977, 22.229], [10.686, 5.473, 22.026], [6.784, 3.658, 16.764], [2.913, 8.979, 22.231], [5.437, 5.48, 22.041], [1.51, 10.657, 20.128], [10.642, 10.731, 23.978], [8.158, 1.974, 22.226], [1.042, 9.582, 17.9], [5.61, 1.773, 20.025], [0.472, 9.181, 14.9], [9.265, 4.26, 16.379], [3.133, 8.964, 15.22], [9.318, 5.011, 13.678], [5.466, 5.446, 16.361], [3.107, 3.67, 18.657], [6.067, 8.925, 17.699], [5.938, 9.702, 14.815], [0.955, 6.736, 13.539], [9.568, 1.998, 18.282], [6.705, 7.426, 19.882], [6.414, 0.992, 13.67], [2.866, 5.869, 11.896], [10.787, 5.616, 16.622], [2.017, 8.304, 13.908], [6.894, 6.297, 17.194], [0.977, 4.768, 15.085], [3.658, 8.014, 12.859], [5.088, 1.913, 14.819], [4.896, 9.183, 16.183], [0.225, 0.954, 11.821], [10.263, 9.016, 16.555], [9.058, 8.901, 18.614], [1.459, 9.372, 12.491], [1.445, 7.268, 19.514], [5.307, 2.121, 16.587]]}, "run_times": ["melt and quench of 2 cells with the learned potential PET-MAD, 64 runs (170 atoms): 2,147 to 6,907 s each on 4 vCPUs (AMD EPYC, Intel Xeon).", "r²SCAN relaxation, 126 runs (170 atoms): 148 to 974 s each on 16 vCPUs (AMD EPYC, Intel Xeon).", "HSE06 single point, 4 runs (170 atoms): 543 to 800 s each on 16 vCPUs (AMD EPYC, Intel Xeon)."]}